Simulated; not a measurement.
{"material": "PdTe₂ on AlGaN₂(0001)", "family": "contacts to nitride semiconductors", "design": {"semiconductor": "AlGaN2", "face": "(0001)", "contact": "PdTe2"}, "name": "PdTe₂ on AlGaN₂(0001)", "semiconductor": "AlGaN2", "semiconductor_face": "(0001)", "contact": "PdTe2", "contact_structure": "relaxed from COD 2004955", "contact_space_group": "P-3m1", "spin": "none, so any magnetic order is left out", "terminating_element": null, "segregated_element": null, "method": "Periodic cells of alternating semiconductor and contact, each with two interfaces and its own orientation of the contact, which takes the strain. The learned potential PET-MAD chose each cell's endings and arrangement. Our DFT code then relaxed all but the semiconductor's middle in r²SCAN (PAW, 480 eV). A barrier joins r²SCAN's Fermi level to the bulk's HSE06 band edges through the electrostatic potential in that middle, with spin–orbit coupling in the valence edge. It is the named face's, and the interface energy is the mean of that face's and the opposite one's. The interface energy is against the bulk semiconductor and the strained contact, whose strain energy is the learned potential's, at the chemical potentials given, which are in the middle of any range that is left free, and against the pure element for any added atoms. That with no reservoir has each cell at the potentials that favour it least, of those that the two crystals allow with the difference between the two mixed elements held as given. A relaxation has settled once its forces are under 0.12 eV/Å and the next step promises under 0.03 eV, or once they are under 0.35 eV/Å and two steps have gained under 0.03 eV.", "check_against_measurements": {"summary": "This method failed its comparison with measurements on such contacts. Against published electron barriers of 13 contacts on GaN and AlN, it was 1.16 eV off (root mean square), though studies of n-type and p-type layers differ by more than that among themselves. Within one study, the difference between two contacts was 1.00 eV off, which is worse than the 0.42 eV of predicting none. AlGaN₂, BN, most compounds and interface energies are unchecked. That comparison came before the search was made to favour stoichiometric faces, and a rerun of most of its cases was still worse than predicting none. The calculated gaps of GaN and AlN are 3.15 and 5.61 eV, against a measured 3.43 (Liu et al., MRS Proceedings) and 6.02 (Physical Review B 82, 075208, 2010). So these values are this method's, and aren't known to be a real contact's.", "properties": {}}, "notes": ["across this face the ordered alloy is a stack of pure planes, and each face is tried with only three of its four endings, so which parent compound's layer the contact meets, and a surplus of up to a plane, needn't be a preference", "on this polar face the barrier is rough, as the potential's slope in the semiconductor's middle is followed in a straight line to the face", "every interface is clean and at 0 K; the search lets the outer 3 to 4 Å of each crystal mix, which for a reactive metal can take up most or all of the contact, as that may be only 11 Å thick", "the search is short and can miss the lowest arrangement, and the barriers have no image lowering or band bending", "the k-mesh is shifted to leave out the zone's centre, so states at a band's very edge aren't sampled; a negative barrier means that the Fermi level lies in the band, and its size is rough", "VASP supplied the band edges' small steps from the k-mesh to the true extrema, and the spin–orbit shift", "the two mixed elements' chemical potentials differ as the energies of formation of AlN and GaN do, or as nearly as the contact allows", "in choosing the cells, any more or less N than a stoichiometric face has was priced at whichever end of the semiconductor's range of chemical potentials favours it least", "AlGaN₂ is an ordered crystal, which stands for the alloy with equal parts", "the search could add or remove outer atoms, so the element that meets the contact needn't be the one that usually ends this face"], "electron_barrier_eV": 1.0, "hole_barrier_eV": 3.18, "hse06_band_gap_eV": 4.18, "interface_energy_J_per_m2": 1.54, "interface_energy_with_no_reservoir_J_per_m2": 1.68, "values_are": "means over the cells", "cells_without_a_result": 0, "barrier_standard_error_eV": 0.14, "barrier_standard_error_is": "from the 0.27 eV by which such a contact's cells usually scatter", "chemical_potentials_against_the_elements_eV": {"Al": -2.6, "Ga": -0.65, "N": -0.65, "Pd": -0.51, "Te": -0.25}, "cells": [{"contact_face": "(0001)", "contact_strains_percent": [2.2, 2.2], "area_angstrom2": 60.0, "formula": "Al28Ga30N56Pd10Te24", "electron_barrier_eV": 1.07, "hole_barrier_eV": 3.11, "interface_energy_J_per_m2": 1.32, "rough_electron_barrier_at_the_opposite_face_eV": 2.77, "k_mesh": [4, 4, 1], "largest_force_eV_per_angstrom": 0.073, "relaxation_settled": true, "thickest_mixed_layer_angstrom": 0.0, "contact_atoms": 34, "contact_atoms_over_3.6_angstrom_from_the_semiconductors": 24, "structure_from_the_learned_potential": {"lattice_angstrom": [[-1.573, 8.172, 0.0], [-6.291, -5.448, 0.0], [2.734, 1.448, 37.359]], "species": ["Te", "Te", "Te", "Te", "Te", "Te", "Te", "Te", "Ga", "Ga", "N", "N", "N", "N", "N", "N", "N", "Al", "Al", "Al", "Al", "Al", "Al", "Al", "N", "N", "N", "N", "N", "N", "N", "Ga", "Ga", "Ga", "Ga", "Ga", "Ga", "Ga", "N", "N", "N", "N", "N", "N", "N", "Al", "Al", "Al", "Al", "Al", "Al", "Al", "N", "N", "N", "N", "N", "N", "N", "Ga", "Ga", "Ga", "Ga", "Ga", "Ga", "Ga", "N", "N", "N", "N", "N", "N", "N", "Al", "Al", "Al", "Al", "Al", "Al", "Al", "N", "N", "N", "N", "N", "N", "N", "Ga", "Ga", "Ga", "Ga", "Ga", "Ga", "Ga", "N", "N", "N", "N", "N", "N", "N", "Al", "Al", "Al", "Al", "Al", "Al", "Al", "N", "N", "N", "N", "N", "N", "Ga", "N", "Ga", "Ga", "Ga", "Ga", "Ga", "Ga", "Te", "Te", "Te", "Te", "Pd", "Pd", "Te", "Te", "Te", "Te", "Pd", "Pd", "Pd", "Pd", "Te", "Te", "Te", "Te", "Te", "Te", "Te", "Te", "Pd", "Pd", "Pd", "Pd"], "cartesian_positions_angstrom": [[-5.592, 2.917, -13.409], [-2.49, 5.649, -13.334], [-1.689, 1.509, -13.372], [-4.877, -1.21, -13.246], [-2.974, 1.462, -10.046], [-6.413, -2.51, -11.113], [-4.253, 4.936, -10.103], [-6.791, 1.699, -10.04], [-1.604, -0.761, -9.665], [-1.55, 4.651, -9.777], [-1.57, 4.532, -7.866], [-1.575, -0.897, -7.765], [-6.347, 1.806, -7.933], [-4.717, -0.9, -7.83], [-4.662, 4.577, -7.986], [-3.141, 1.782, -7.916], [-6.286, -3.644, -7.821], [-4.776, -2.681, -7.406], [-4.726, 2.73, -7.423], [-3.214, -0.052, -7.265], [-1.51, 2.686, -7.331], [-3.115, 5.461, -7.25], [-0.016, 0.076, -7.26], [-6.235, -0.051, -7.314], [-4.698, -2.736, -5.446], [-6.301, 0.008, -5.418], [-3.142, 0.017, -5.382], [-4.726, 2.725, -5.515], [0.009, -0.013, -5.384], [-1.591, 2.731, -5.427], [-3.152, 5.439, -5.396], [-6.281, -3.622, -4.786], [-1.569, 4.536, -4.751], [-4.719, -0.923, -4.782], [-6.284, 1.812, -4.758], [-1.574, -0.902, -4.746], [-3.152, 1.828, -4.762], [-4.735, 4.533, -4.764], [-6.291, -3.632, -2.798], [-1.573, 4.54, -2.798], [-4.718, -0.908, -2.798], [-6.291, 1.816, -2.798], [-1.573, -0.908, -2.798], [-3.145, 1.816, -2.798], [-4.718, 4.54, -2.798], [-4.718, -2.724, -2.226], [-6.291, 0.0, -2.226], [-3.145, 0.0, -2.226], [-4.718, 2.724, -2.226], [0.0, 0.0, -2.226], [-1.573, 2.724, -2.226], [-3.145, 5.448, -2.226], [-4.718, -2.724, -0.334], [-6.291, 0.0, -0.334], [-3.145, 0.0, -0.334], [-4.718, 2.724, -0.334], [0.0, 0.0, -0.334], [-1.573, 2.724, -0.334], [-3.145, 5.448, -0.334], [-6.291, -3.632, 0.334], [-1.573, 4.54, 0.334], [-4.718, -0.908, 0.334], [-6.291, 1.816, 0.334], [-1.573, -0.908, 0.334], [-3.145, 1.816, 0.334], [-4.718, 4.54, 0.334], [-6.291, -3.632, 2.3], [-1.573, 4.54, 2.3], [-4.718, -0.908, 2.3], [-6.291, 1.816, 2.3], [-1.573, -0.908, 2.3], [-3.145, 1.816, 2.3], [-4.718, 4.54, 2.3], [-4.718, -2.724, 2.872], [-6.291, 0.0, 2.872], [-3.145, 0.0, 2.872], [-4.718, 2.724, 2.872], [0.0, 0.0, 2.872], [-1.573, 2.724, 2.872], [-3.145, 5.448, 2.872], [-4.721, -2.724, 4.769], [-6.293, 0.002, 4.782], [-3.144, 0.0, 4.771], [-4.723, 2.722, 4.772], [-0.002, 0.002, 4.773], [-1.573, 2.724, 4.784], [-3.144, 5.45, 4.782], [-6.284, -3.634, 5.423], [-1.572, 4.541, 5.421], [-4.714, -0.91, 5.413], [-6.297, 1.822, 5.425], [-1.572, -0.9, 5.423], [-3.152, 1.814, 5.416], [-4.724, 4.539, 5.41], [-4.726, 4.539, 7.381], [-4.708, -0.91, 7.386], [-3.155, 1.813, 7.397], [-6.276, -3.638, 7.409], [-1.573, -0.899, 7.41], [-6.3, 1.825, 7.413], [-1.568, 4.538, 7.445], [-3.177, 5.456, 7.91], [-1.569, 2.687, 7.909], [-6.254, 0.011, 7.92], [-4.723, 2.735, 7.949], [-4.706, -2.715, 7.963], [-3.152, -0.0, 7.957], [-0.009, 0.005, 7.983], [-3.177, 5.428, 9.833], [-1.564, 2.693, 9.842], [-6.262, 0.001, 9.852], [-4.738, 2.726, 9.854], [-4.677, -2.69, 9.867], [-3.154, 0.01, 9.865], [-1.57, 4.534, 10.11], [-0.04, 0.023, 9.936], [-3.162, 1.821, 10.495], [-6.309, 1.821, 10.512], [-1.618, -0.936, 10.536], [-6.252, -3.579, 10.545], [-4.735, 4.519, 10.605], [-4.701, -0.893, 10.622], [-2.31, -1.73, 13.04], [-3.174, 1.994, 13.104], [-5.818, -2.793, 13.101], [-6.426, 1.64, 13.116], [-5.034, 3.98, 13.104], [-4.597, -0.338, 13.13], [-1.329, 2.533, 16.294], [-4.486, -0.226, 16.187], [-2.097, 6.602, 16.292], [-5.232, 3.896, 16.176], [-3.693, 2.065, 17.522], [-6.826, -0.661, 17.57], [-2.898, -2.018, 17.523], [-6.034, -4.737, 17.542], [-2.94, 4.338, 18.848], [-6.051, 1.616, 18.867], [-2.122, 0.253, 18.846], [-5.242, -2.479, 18.863], [-1.246, 2.487, 21.429], [-4.417, -0.172, 21.35], [-2.068, 6.565, 21.327], [-5.151, 3.889, 21.318], [-3.649, 2.078, 22.72], [-6.782, -0.645, 22.689], [-2.847, -2.014, 22.649], [-5.972, -4.779, 22.632]]}, "structure_relaxed_in_r2scan": {"lattice_angstrom": [[-1.573, 8.172, 0.0], [-6.291, -5.448, 0.0], [2.837, 1.433, 37.338]], "species": ["Te", "Te", "Te", "Te", "Te", "Te", "Te", "Te", "Ga", "Ga", "N", "N", "N", "N", "N", "N", "N", "Al", "Al", "Al", "Al", "Al", "Al", "Al", "N", "N", "N", "N", "N", "N", "N", "Ga", "Ga", "Ga", "Ga", "Ga", "Ga", "Ga", "N", "N", "N", "N", "N", "N", "N", "Al", "Al", "Al", "Al", "Al", "Al", "Al", "N", "N", "N", "N", "N", "N", "N", "Ga", "Ga", "Ga", "Ga", "Ga", "Ga", "Ga", "N", "N", "N", "N", "N", "N", "N", "Al", "Al", "Al", "Al", "Al", "Al", "Al", "N", "N", "N", "N", "N", "N", "N", "Ga", "Ga", "Ga", "Ga", "Ga", "Ga", "Ga", "N", "N", "N", "N", "N", "N", "N", "Al", "Al", "Al", "Al", "Al", "Al", "Al", "N", "N", "N", "N", "N", "N", "Ga", "N", "Ga", "Ga", "Ga", "Ga", "Ga", "Ga", "Te", "Te", "Te", "Te", "Pd", "Pd", "Te", "Te", "Te", "Te", "Pd", "Pd", "Pd", "Pd", "Te", "Te", "Te", "Te", "Te", "Te", "Te", "Te", "Pd", "Pd", "Pd", "Pd"], "cartesian_positions_angstrom": [[-5.732, 2.913, -13.466], [-2.597, 5.638, -13.313], [-1.823, 1.456, -13.475], [-5.006, -1.172, -13.309], [-2.988, 1.444, -10.028], [-6.435, -2.454, -11.176], [-4.244, 4.924, -10.09], [-6.798, 1.736, -10.019], [-1.621, -0.764, -9.667], [-1.534, 4.664, -9.789], [-1.557, 4.536, -7.866], [-1.571, -0.899, -7.757], [-6.344, 1.808, -7.925], [-4.706, -0.903, -7.797], [-4.653, 4.574, -7.974], [-3.134, 1.779, -7.904], [-6.276, -3.644, -7.796], [-4.765, -2.687, -7.402], [-4.719, 2.728, -7.418], [-3.202, -0.053, -7.259], [-1.503, 2.69, -7.341], [-3.105, 5.459, -7.253], [-0.016, 0.076, -7.261], [-6.229, -0.052, -7.317], [-4.692, -2.737, -5.432], [-6.297, 0.008, -5.411], [-3.134, 0.017, -5.372], [-4.722, 2.723, -5.504], [0.011, -0.015, -5.375], [-1.585, 2.733, -5.423], [-3.146, 5.439, -5.389], [-6.28, -3.623, -4.793], [-1.565, 4.536, -4.756], [-4.714, -0.922, -4.787], [-6.281, 1.813, -4.763], [-1.569, -0.904, -4.749], [-3.146, 1.831, -4.768], [-4.728, 4.53, -4.769], [-6.291, -3.632, -2.798], [-1.573, 4.54, -2.798], [-4.718, -0.908, -2.798], [-6.291, 1.816, -2.798], [-1.573, -0.908, -2.798], [-3.145, 1.816, -2.798], [-4.718, 4.54, -2.798], [-4.718, -2.724, -2.226], [-6.291, 0.0, -2.226], [-3.145, 0.0, -2.226], [-4.718, 2.724, -2.226], [0.0, 0.0, -2.226], [-1.573, 2.724, -2.226], [-3.145, 5.448, -2.226], [-4.718, -2.724, -0.334], [-6.291, 0.0, -0.334], [-3.145, 0.0, -0.334], [-4.718, 2.724, -0.334], [0.0, 0.0, -0.334], [-1.573, 2.724, -0.334], [-3.145, 5.448, -0.334], [-6.291, -3.632, 0.334], [-1.573, 4.54, 0.334], [-4.718, -0.908, 0.334], [-6.291, 1.816, 0.334], [-1.573, -0.908, 0.334], [-3.145, 1.816, 0.334], [-4.718, 4.54, 0.334], [-6.291, -3.632, 2.3], [-1.573, 4.54, 2.3], [-4.718, -0.908, 2.3], [-6.291, 1.816, 2.3], [-1.573, -0.908, 2.3], [-3.145, 1.816, 2.3], [-4.718, 4.54, 2.3], [-4.718, -2.724, 2.872], [-6.291, 0.0, 2.872], [-3.145, 0.0, 2.872], [-4.718, 2.724, 2.872], [0.0, 0.0, 2.872], [-1.573, 2.724, 2.872], [-3.145, 5.448, 2.872], [-4.719, -2.722, 4.767], [-6.29, 0.005, 4.777], [-3.142, 0.001, 4.768], [-4.722, 2.724, 4.77], [-0.0, 0.003, 4.771], [-1.571, 2.725, 4.779], [-3.143, 5.452, 4.777], [-6.284, -3.634, 5.431], [-1.57, 4.542, 5.426], [-4.713, -0.908, 5.42], [-6.296, 1.823, 5.433], [-1.57, -0.9, 5.431], [-3.151, 1.816, 5.422], [-4.722, 4.54, 5.418], [-4.724, 4.543, 7.375], [-4.709, -0.904, 7.38], [-3.154, 1.818, 7.386], [-6.278, -3.633, 7.401], [-1.572, -0.898, 7.403], [-6.3, 1.829, 7.406], [-1.567, 4.542, 7.414], [-3.171, 5.454, 7.933], [-1.571, 2.699, 7.928], [-6.259, 0.013, 7.94], [-4.723, 2.738, 7.97], [-4.704, -2.71, 7.981], [-3.15, 0.005, 7.977], [-0.008, 0.01, 8.006], [-3.169, 5.428, 9.836], [-1.569, 2.703, 9.835], [-6.264, 0.007, 9.85], [-4.735, 2.73, 9.859], [-4.678, -2.686, 9.863], [-3.148, 0.016, 9.864], [-1.565, 4.539, 10.188], [-0.035, 0.028, 9.934], [-3.16, 1.826, 10.53], [-6.306, 1.826, 10.547], [-1.614, -0.932, 10.568], [-6.253, -3.568, 10.572], [-4.736, 4.527, 10.646], [-4.698, -0.888, 10.66], [-2.244, -1.683, 13.049], [-3.204, 2.043, 13.144], [-5.956, -2.76, 13.076], [-6.378, 1.64, 13.137], [-5.04, 4.084, 13.116], [-4.573, -0.373, 13.128], [-1.358, 2.482, 16.308], [-4.519, -0.25, 16.131], [-2.053, 6.544, 16.283], [-5.225, 3.918, 16.139], [-3.722, 2.057, 17.498], [-6.821, -0.701, 17.573], [-2.91, -2.011, 17.485], [-6.035, -4.752, 17.526], [-2.969, 4.345, 18.857], [-6.048, 1.624, 18.88], [-2.133, 0.249, 18.805], [-5.236, -2.483, 18.868], [-1.264, 2.423, 21.382], [-4.459, -0.223, 21.295], [-2.105, 6.534, 21.264], [-5.162, 3.811, 21.17], [-3.697, 2.055, 22.644], [-6.816, -0.688, 22.618], [-2.887, -2.048, 22.576], [-5.96, -4.828, 22.549]]}}, {"contact_face": "(0001)", "contact_strains_percent": [2.2, 2.2], "area_angstrom2": 60.0, "formula": "Al28Ga36N63Pd11Te19", "electron_barrier_eV": 1.09, "hole_barrier_eV": 3.1, "interface_energy_J_per_m2": 1.41, "rough_electron_barrier_at_the_opposite_face_eV": 2.84, "k_mesh": [4, 4, 1], "largest_force_eV_per_angstrom": 0.098, "relaxation_settled": true, "thickest_mixed_layer_angstrom": 0.0, "contact_atoms": 30, "contact_atoms_over_3.6_angstrom_from_the_semiconductors": 16, "structure_from_the_learned_potential": {"lattice_angstrom": [[-1.573, 8.172, 0.0], [-6.291, -5.448, 0.0], [0.549, -2.723, 36.747]], "species": ["Te", "Te", "Te", "Te", "Pd", "Pd", "Pd", "Pd", "Te", "Te", "Te", "Pd", "Ga", "N", "N", "N", "N", "N", "N", "Ga", "Ga", "Ga", "Ga", "N", "Ga", "Ga", "Ga", "N", "N", "N", "N", "N", "N", "N", "Al", "Al", "Al", "Al", "Al", "Al", "Al", "N", "N", "N", "N", "N", "N", "N", "Ga", "Ga", "Ga", "Ga", "Ga", "Ga", "Ga", "N", "N", "N", "N", "N", "N", "N", "Al", "Al", "Al", "Al", "Al", "Al", "Al", "N", "N", "N", "N", "N", "N", "N", "Ga", "Ga", "Ga", "Ga", "Ga", "Ga", "Ga", "N", "N", "N", "N", "N", "N", "N", "Al", "Al", "Al", "Al", "Al", "Al", "Al", "N", "N", "N", "N", "N", "N", "N", "Ga", "Ga", "Ga", "Ga", "Ga", "Ga", "Ga", "N", "N", "N", "N", "N", "N", "N", "Al", "Al", "Al", "Al", "Al", "Al", "Al", "N", "N", "N", "N", "N", "N", "Ga", "N", "Ga", "Ga", "Ga", "Ga", "Ga", "Ga", "Te", "Te", "Te", "Te", "Pd", "Pd", "Te", "Te", "Te", "Te", "Pd", "Pd", "Pd", "Pd", "Te", "Te", "Te", "Te"], "cartesian_positions_angstrom": [[-2.766, -1.542, -15.52], [-3.229, 2.595, -15.333], [-5.773, -4.445, -15.22], [-6.549, -0.082, -15.214], [-4.101, 0.397, -14.069], [-2.08, 7.046, -14.009], [-0.942, 2.916, -13.937], [-4.953, 4.196, -14.0], [-1.918, 0.68, -12.639], [-4.882, -2.261, -12.615], [-2.737, 4.95, -12.571], [-6.397, 0.057, -12.562], [-5.056, 2.212, -12.46], [-4.747, 2.674, -10.597], [-4.743, -2.687, -10.545], [-3.132, 5.407, -10.534], [-6.293, 0.016, -10.426], [-7.867, 2.737, -10.45], [-3.078, 0.012, -10.496], [-4.74, 4.491, -9.934], [-6.355, -3.655, -9.871], [-1.531, -0.896, -9.858], [-3.135, 1.825, -9.848], [-1.597, 2.731, -10.396], [-6.349, 1.828, -9.838], [-4.684, -0.833, -9.861], [-1.52, 4.491, -9.791], [-4.722, 4.533, -7.962], [-6.283, 1.819, -7.869], [-1.578, -0.928, -7.883], [-4.709, -0.911, -7.9], [-6.278, -3.625, -7.876], [-3.166, 1.813, -7.873], [-1.575, 4.553, -7.846], [-1.573, 2.719, -7.33], [-1.572, 8.174, -7.329], [-3.141, -0.002, -7.318], [-4.718, -2.726, -7.332], [-4.722, 2.723, -7.316], [-3.153, 5.444, -7.317], [-6.284, 0.006, -7.31], [-4.712, -2.724, -5.434], [-6.287, -0.001, -5.417], [-3.146, 0.0, -5.422], [-4.72, 2.733, -5.423], [-0.003, -0.002, -5.426], [-1.574, 2.723, -5.425], [-3.156, 5.444, -5.424], [-6.291, -3.632, -4.769], [-1.574, 4.538, -4.766], [-4.716, -0.91, -4.76], [-6.293, 1.819, -4.762], [-1.573, -0.908, -4.763], [-3.146, 1.818, -4.764], [-4.722, 4.542, -4.754], [-6.291, -3.632, -2.798], [-1.573, 4.54, -2.798], [-4.718, -0.908, -2.798], [-6.291, 1.816, -2.798], [-1.573, -0.908, -2.798], [-3.145, 1.816, -2.798], [-4.718, 4.54, -2.798], [-4.718, -2.724, -2.226], [-6.291, 0.0, -2.226], [-3.145, 0.0, -2.226], [-4.718, 2.724, -2.226], [0.0, 0.0, -2.226], [-1.573, 2.724, -2.226], [-3.145, 5.448, -2.226], [-4.718, -2.724, -0.334], [-6.291, 0.0, -0.334], [-3.145, 0.0, -0.334], [-4.718, 2.724, -0.334], [0.0, 0.0, -0.334], [-1.573, 2.724, -0.334], [-3.145, 5.448, -0.334], [-6.291, -3.632, 0.334], [-1.573, 4.54, 0.334], [-4.718, -0.908, 0.334], [-6.291, 1.816, 0.334], [-1.573, -0.908, 0.334], [-3.145, 1.816, 0.334], [-4.718, 4.54, 0.334], [-6.291, -3.632, 2.3], [-1.573, 4.54, 2.3], [-4.718, -0.908, 2.3], [-6.291, 1.816, 2.3], [-1.573, -0.908, 2.3], [-3.145, 1.816, 2.3], [-4.718, 4.54, 2.3], [-4.718, -2.724, 2.872], [-6.291, 0.0, 2.872], [-3.145, 0.0, 2.872], [-4.718, 2.724, 2.872], [0.0, 0.0, 2.872], [-1.573, 2.724, 2.872], [-3.145, 5.448, 2.872], [-4.716, -2.724, 4.771], [-6.296, -0.002, 4.772], [-3.146, 0.0, 4.784], [-4.716, 2.726, 4.782], [-0.002, 0.0, 4.768], [-1.575, 2.726, 4.782], [-3.148, 5.45, 4.773], [-6.286, -3.634, 5.412], [-1.579, 4.547, 5.424], [-4.725, -0.91, 5.416], [-6.296, 1.815, 5.409], [-1.566, -0.91, 5.422], [-3.145, 1.817, 5.42], [-4.717, 4.548, 5.422], [-6.298, 1.815, 7.379], [-6.28, -3.634, 7.384], [-4.728, -0.911, 7.396], [-1.558, -0.914, 7.407], [-4.718, 4.549, 7.409], [-1.582, 4.55, 7.412], [-3.141, 1.814, 7.444], [-3.142, -0.037, 7.908], [-4.75, 2.732, 7.91], [-1.536, 2.736, 7.917], [-6.296, 0.011, 7.948], [-6.278, -5.439, 7.96], [-4.724, -2.724, 7.957], [-3.155, 5.454, 7.981], [-4.75, 2.704, 9.834], [-3.137, -0.031, 9.841], [-1.544, 2.725, 9.848], [-6.31, 0.002, 9.854], [-7.821, 2.758, 9.863], [-4.726, -2.714, 9.868], [-3.143, 1.811, 10.108], [-3.186, 5.471, 9.932], [-4.734, -0.902, 10.496], [-1.591, 4.545, 10.509], [-4.762, 4.513, 10.537], [-1.533, -0.855, 10.543], [-6.309, 1.795, 10.605], [-6.275, -3.618, 10.62], [-5.454, 3.714, 13.05], [-1.103, -0.074, 13.093], [-1.71, 4.362, 13.105], [-4.751, -0.731, 13.115], [-6.611, 1.256, 13.106], [-6.172, -3.063, 13.125], [-6.768, 1.198, 16.191], [-3.621, 3.908, 16.289], [-6.012, -2.929, 16.186], [-2.862, -0.182, 16.304], [-1.266, 4.354, 17.528], [-4.431, 1.64, 17.554], [-0.499, 0.264, 17.532], [-3.64, -2.457, 17.55], [-2.828, 6.156, 18.865], [-5.97, 3.459, 18.864], [-2.082, 2.08, 18.845], [-5.211, -0.623, 18.838]]}, "structure_relaxed_in_r2scan": {"lattice_angstrom": [[-1.573, 8.172, 0.0], [-6.291, -5.448, 0.0], [0.628, -2.751, 36.692]], "species": ["Te", "Te", "Te", "Te", "Pd", "Pd", "Pd", "Pd", "Te", "Te", "Te", "Pd", "Ga", "N", "N", "N", "N", "N", "N", "Ga", "Ga", "Ga", "Ga", "N", "Ga", "Ga", "Ga", "N", "N", "N", "N", "N", "N", "N", "Al", "Al", "Al", "Al", "Al", "Al", "Al", "N", "N", "N", "N", "N", "N", "N", "Ga", "Ga", "Ga", "Ga", "Ga", "Ga", "Ga", "N", "N", "N", "N", "N", "N", "N", "Al", "Al", "Al", "Al", "Al", "Al", "Al", "N", "N", "N", "N", "N", "N", "N", "Ga", "Ga", "Ga", "Ga", "Ga", "Ga", "Ga", "N", "N", "N", "N", "N", "N", "N", "Al", "Al", "Al", "Al", "Al", "Al", "Al", "N", "N", "N", "N", "N", "N", "N", "Ga", "Ga", "Ga", "Ga", "Ga", "Ga", "Ga", "N", "N", "N", "N", "N", "N", "N", "Al", "Al", "Al", "Al", "Al", "Al", "Al", "N", "N", "N", "N", "N", "N", "Ga", "N", "Ga", "Ga", "Ga", "Ga", "Ga", "Ga", "Te", "Te", "Te", "Te", "Pd", "Pd", "Te", "Te", "Te", "Te", "Pd", "Pd", "Pd", "Pd", "Te", "Te", "Te", "Te"], "cartesian_positions_angstrom": [[-2.93, -1.505, -15.488], [-3.258, 2.688, -15.417], [-5.891, -4.431, -15.144], [-6.679, 0.004, -15.174], [-4.25, 0.436, -14.1], [-2.198, 7.067, -13.94], [-1.038, 2.959, -13.864], [-5.019, 4.222, -14.006], [-2.158, 0.644, -12.592], [-4.947, -2.288, -12.617], [-2.786, 4.937, -12.576], [-6.457, 0.062, -12.526], [-5.09, 2.243, -12.452], [-4.739, 2.672, -10.577], [-4.742, -2.69, -10.537], [-3.12, 5.392, -10.522], [-6.28, 0.012, -10.408], [-7.832, 2.73, -10.43], [-3.042, 0.026, -10.543], [-4.738, 4.492, -9.932], [-6.34, -3.663, -9.865], [-1.494, -0.907, -9.874], [-3.123, 1.844, -9.838], [-1.578, 2.729, -10.364], [-6.329, 1.822, -9.82], [-4.67, -0.84, -9.883], [-1.509, 4.489, -9.785], [-4.712, 4.53, -7.95], [-6.269, 1.813, -7.844], [-1.572, -0.928, -7.887], [-4.69, -0.909, -7.907], [-6.267, -3.627, -7.856], [-3.158, 1.808, -7.862], [-1.564, 4.555, -7.829], [-1.561, 2.718, -7.335], [-1.562, 8.171, -7.335], [-3.131, -0.005, -7.317], [-4.706, -2.728, -7.334], [-4.713, 2.722, -7.309], [-3.145, 5.444, -7.318], [-6.27, 0.002, -7.31], [-4.704, -2.723, -5.427], [-6.276, -0.005, -5.409], [-3.138, -0.002, -5.416], [-4.712, 2.732, -5.411], [0.002, -0.006, -5.421], [-1.568, 2.72, -5.42], [-3.148, 5.444, -5.417], [-6.284, -3.634, -4.779], [-1.568, 4.535, -4.775], [-4.708, -0.912, -4.764], [-6.287, 1.816, -4.771], [-1.567, -0.91, -4.768], [-3.139, 1.817, -4.77], [-4.715, 4.542, -4.759], [-6.291, -3.632, -2.798], [-1.573, 4.54, -2.798], [-4.718, -0.908, -2.798], [-6.291, 1.816, -2.798], [-1.573, -0.908, -2.798], [-3.145, 1.816, -2.798], [-4.718, 4.54, -2.798], [-4.718, -2.724, -2.226], [-6.291, 0.0, -2.226], [-3.145, 0.0, -2.226], [-4.718, 2.724, -2.226], [0.0, 0.0, -2.226], [-1.573, 2.724, -2.226], [-3.145, 5.448, -2.226], [-4.718, -2.724, -0.334], [-6.291, 0.0, -0.334], [-3.145, 0.0, -0.334], [-4.718, 2.724, -0.334], [0.0, 0.0, -0.334], [-1.573, 2.724, -0.334], [-3.145, 5.448, -0.334], [-6.291, -3.632, 0.334], [-1.573, 4.54, 0.334], [-4.718, -0.908, 0.334], [-6.291, 1.816, 0.334], [-1.573, -0.908, 0.334], [-3.145, 1.816, 0.334], [-4.718, 4.54, 0.334], [-6.291, -3.632, 2.3], [-1.573, 4.54, 2.3], [-4.718, -0.908, 2.3], [-6.291, 1.816, 2.3], [-1.573, -0.908, 2.3], [-3.145, 1.816, 2.3], [-4.718, 4.54, 2.3], [-4.718, -2.724, 2.872], [-6.291, 0.0, 2.872], [-3.145, 0.0, 2.872], [-4.718, 2.724, 2.872], [0.0, 0.0, 2.872], [-1.573, 2.724, 2.872], [-3.145, 5.448, 2.872], [-4.716, -2.725, 4.768], [-6.295, -0.003, 4.768], [-3.144, -0.001, 4.778], [-4.716, 2.726, 4.776], [-0.002, -0.0, 4.766], [-1.573, 2.727, 4.776], [-3.147, 5.449, 4.771], [-6.287, -3.633, 5.419], [-1.578, 4.545, 5.432], [-4.724, -0.911, 5.422], [-6.295, 1.814, 5.417], [-1.567, -0.912, 5.43], [-3.144, 1.816, 5.425], [-4.717, 4.546, 5.431], [-6.298, 1.814, 7.373], [-6.284, -3.631, 7.378], [-4.729, -0.91, 7.386], [-1.562, -0.914, 7.4], [-4.72, 4.546, 7.402], [-1.584, 4.548, 7.404], [-3.142, 1.814, 7.412], [-3.145, -0.03, 7.928], [-4.745, 2.725, 7.931], [-1.544, 2.732, 7.939], [-6.298, 0.009, 7.969], [-6.278, -5.438, 7.976], [-4.726, -2.724, 7.976], [-3.156, 5.452, 8.004], [-4.745, 2.695, 9.833], [-3.144, -0.027, 9.835], [-1.55, 2.726, 9.849], [-6.31, -0.002, 9.858], [-7.825, 2.756, 9.856], [-4.726, -2.716, 9.865], [-3.141, 1.81, 10.19], [-3.184, 5.469, 9.931], [-4.734, -0.905, 10.529], [-1.591, 4.544, 10.552], [-4.764, 4.507, 10.567], [-1.536, -0.852, 10.569], [-6.315, 1.796, 10.641], [-6.277, -3.621, 10.658], [-5.389, 3.747, 13.037], [-1.223, -0.064, 13.069], [-1.676, 4.338, 13.14], [-4.783, -0.695, 13.139], [-6.635, 1.339, 13.102], [-6.158, -3.11, 13.126], [-6.766, 1.237, 16.167], [-3.6, 3.928, 16.29], [-6.029, -2.946, 16.17], [-2.881, -0.167, 16.296], [-1.257, 4.362, 17.494], [-4.434, 1.656, 17.551], [-0.502, 0.258, 17.512], [-3.642, -2.441, 17.543], [-2.816, 6.162, 18.831], [-5.95, 3.478, 18.874], [-2.096, 2.008, 18.872], [-5.231, -0.626, 18.86]]}}, {"contact_face": "(10-10)", "contact_strains_percent": [4.1, 3.0], "area_angstrom2": 68.5, "formula": "Al32Ga40N72Pd13Te25", "electron_barrier_eV": 1.05, "hole_barrier_eV": 3.14, "interface_energy_J_per_m2": 1.7, "rough_electron_barrier_at_the_opposite_face_eV": 2.35, "k_mesh": [6, 2, 1], "largest_force_eV_per_angstrom": 0.036, "relaxation_settled": true, "thickest_mixed_layer_angstrom": 0.0, "contact_atoms": 38, "contact_atoms_over_3.6_angstrom_from_the_semiconductors": 25, "structure_from_the_learned_potential": {"lattice_angstrom": [[0.0, 5.448, 0.0], [-12.582, 0.0, 0.0], [-5.097, -1.399, 38.265]], "species": ["Te", "Te", "Te", "Te", "Pd", "Pd", "Pd", "Te", "Te", "Te", "N", "N", "N", "N", "N", "N", "N", "N", "Ga", "Ga", "Ga", "Ga", "Ga", "Ga", "Ga", "Ga", "N", "N", "N", "N", "N", "N", "N", "N", "Al", "Al", "Al", "Al", "Al", "Al", "Al", "Al", "N", "N", "N", "N", "N", "N", "N", "N", "Ga", "Ga", "Ga", "Ga", "Ga", "Ga", "Ga", "Ga", "N", "N", "N", "N", "N", "N", "N", "N", "Al", "Al", "Al", "Al", "Al", "Al", "Al", "Al", "N", "N", "N", "N", "N", "N", "N", "N", "Ga", "Ga", "Ga", "Ga", "Ga", "Ga", "Ga", "Ga", "N", "N", "N", "N", "N", "N", "N", "N", "Al", "Al", "Al", "Al", "Al", "Al", "Al", "Al", "N", "N", "N", "N", "N", "N", "N", "N", "Ga", "Ga", "Ga", "Ga", "Ga", "Ga", "Ga", "Ga", "N", "N", "N", "N", "N", "N", "N", "N", "Al", "Al", "Al", "Al", "Al", "Al", "Al", "Al", "N", "N", "N", "N", "N", "N", "N", "N", "Ga", "Ga", "Ga", "Ga", "Ga", "Ga", "Ga", "Ga", "Te", "Pd", "Te", "Te", "Te", "Te", "Te", "Pd", "Pd", "Pd", "Te", "Te", "Te", "Te", "Te", "Te", "Pd", "Pd", "Pd", "Te", "Te", "Te", "Te", "Te", "Te", "Pd", "Pd", "Pd"], "cartesian_positions_angstrom": [[-4.751, 2.984, -15.2], [-0.759, 2.959, -15.142], [-8.827, 3.168, -15.139], [-3.122, 0.66, -12.688], [-4.733, 2.773, -12.615], [-1.375, 2.72, -12.588], [-8.214, 3.043, -12.584], [-6.353, 4.921, -12.62], [0.035, 5.009, -12.599], [-10.742, 2.605, -12.479], [-4.714, 2.736, -10.504], [-1.57, 2.719, -10.474], [-6.304, 5.408, -10.56], [-7.899, 2.74, -10.509], [-12.561, 5.39, -10.538], [-10.995, 2.704, -10.419], [-3.138, 0.076, -10.59], [-9.449, 0.007, -10.438], [-6.313, 1.843, -9.964], [-3.158, 1.87, -9.829], [-4.709, 4.541, -9.899], [-1.6, 4.524, -9.88], [-0.023, 1.808, -9.857], [-7.93, 4.535, -9.854], [-9.375, 1.75, -9.802], [-10.928, 4.559, -9.798], [-6.292, 1.808, -7.952], [0.0, 1.797, -7.906], [-3.146, 1.819, -7.886], [-4.706, 4.554, -7.935], [-1.584, 4.551, -7.923], [-7.847, 4.537, -7.877], [-11.029, 4.525, -7.857], [-9.434, 1.823, -7.846], [-3.151, 0.007, -7.315], [-4.733, 2.726, -7.346], [-9.428, -0.005, -7.312], [-1.573, 2.725, -7.323], [-6.289, 0.009, -7.336], [-7.851, 2.724, -7.32], [-11.006, 2.712, -7.296], [-0.007, 5.439, -7.303], [-9.437, -0.006, -5.418], [-11.016, 2.719, -5.413], [-6.284, 5.453, -5.438], [-7.856, 2.722, -5.424], [-3.147, 5.448, -5.43], [-4.723, 2.73, -5.446], [-0.009, -0.0, -5.421], [-1.573, 2.728, -5.434], [-11.009, 4.539, -4.757], [-12.586, 1.816, -4.754], [-7.858, 4.54, -4.764], [-9.432, 1.814, -4.761], [-4.722, 4.541, -4.763], [-6.288, 1.816, -4.761], [-1.578, 4.54, -4.755], [-3.151, 1.821, -4.767], [-11.009, 4.54, -2.798], [-12.582, 1.816, -2.798], [-7.864, 4.54, -2.798], [-9.436, 1.816, -2.798], [-4.718, 4.54, -2.798], [-6.291, 1.816, -2.798], [-1.573, 4.54, -2.798], [-3.145, 1.816, -2.798], [-9.436, 0.0, -2.226], [-11.009, 2.724, -2.226], [-6.291, 5.448, -2.226], [-7.864, 2.724, -2.226], [-3.145, 5.448, -2.226], [-4.718, 2.724, -2.226], [0.0, 0.0, -2.226], [-1.573, 2.724, -2.226], [-9.436, 0.0, -0.334], [-11.009, 2.724, -0.334], [-6.291, 5.448, -0.334], [-7.864, 2.724, -0.334], [-3.145, 5.448, -0.334], [-4.718, 2.724, -0.334], [0.0, 0.0, -0.334], [-1.573, 2.724, -0.334], [-11.009, 4.54, 0.334], [-12.582, 1.816, 0.334], [-7.864, 4.54, 0.334], [-9.436, 1.816, 0.334], [-4.718, 4.54, 0.334], [-6.291, 1.816, 0.334], [-1.573, 4.54, 0.334], [-3.145, 1.816, 0.334], [-11.009, 4.54, 2.3], [-12.582, 1.816, 2.3], [-7.864, 4.54, 2.3], [-9.436, 1.816, 2.3], [-4.718, 4.54, 2.3], [-6.291, 1.816, 2.3], [-1.573, 4.54, 2.3], [-3.145, 1.816, 2.3], [-9.436, 0.0, 2.872], [-11.009, 2.724, 2.872], [-6.291, 5.448, 2.872], [-7.864, 2.724, 2.872], [-3.145, 5.448, 2.872], [-4.718, 2.724, 2.872], [0.0, 0.0, 2.872], [-1.573, 2.724, 2.872], [-9.445, 0.001, 4.771], [-11.017, 2.725, 4.779], [-6.286, 5.446, 4.774], [-7.868, 2.724, 4.771], [-3.144, 5.448, 4.787], [-4.713, 2.728, 4.782], [-0.002, 0.004, 4.78], [-1.568, 2.724, 4.781], [-11.013, 4.539, 5.425], [-12.58, 1.815, 5.437], [-7.87, 4.545, 5.4], [-9.444, 1.816, 5.412], [-4.718, 4.544, 5.421], [-6.294, 1.817, 5.396], [-1.564, 4.538, 5.424], [-3.137, 1.82, 5.418], [-7.868, 4.553, 7.369], [-6.294, 1.815, 7.37], [-3.137, 1.82, 7.412], [-11.014, 4.536, 7.412], [-9.439, 1.815, 7.392], [-12.581, 1.812, 7.439], [-4.717, 4.544, 7.447], [-1.56, 4.536, 7.414], [-7.864, 2.739, 7.898], [-3.115, 0.006, 7.929], [-6.322, 0.016, 7.921], [-9.438, 5.446, 7.939], [-4.73, 2.698, 7.914], [-10.998, 2.724, 7.958], [-12.574, -0.007, 7.978], [-1.568, 2.73, 7.975], [-7.848, 2.755, 9.774], [-9.436, -0.002, 9.845], [-6.314, 0.018, 9.865], [-4.755, 2.699, 9.849], [-10.98, 2.722, 9.891], [-1.579, 2.73, 9.912], [-12.582, -0.015, 9.916], [-3.123, -0.004, 9.87], [-4.732, 4.539, 10.189], [-1.569, 4.541, 10.606], [-9.384, 1.81, 10.456], [-6.341, 1.822, 10.55], [-12.557, 1.812, 10.51], [-10.986, 4.547, 10.55], [-7.883, 4.523, 10.567], [-3.156, 1.812, 10.531], [-7.93, 1.652, 12.774], [-7.981, 4.378, 13.042], [-12.628, 2.12, 13.135], [-3.942, 1.996, 12.988], [-10.612, 4.354, 13.203], [-1.745, 4.88, 13.342], [-5.691, 4.383, 14.365], [-12.07, 0.354, 15.044], [-3.67, 0.516, 15.236], [-7.662, 0.514, 15.315], [-9.939, 1.645, 16.216], [-1.517, 1.729, 16.353], [-5.72, 2.081, 16.445], [-12.016, 4.459, 17.442], [-3.606, 4.503, 17.516], [-7.754, 4.472, 17.522], [-1.492, 0.405, 18.664], [-5.686, 0.39, 18.698], [-9.932, 0.391, 18.586], [-11.985, 1.861, 19.632], [-3.597, 1.75, 19.748], [-7.822, 1.769, 19.626], [-1.516, 4.516, 21.032], [-5.62, 4.4, 21.091], [-9.938, 4.434, 20.916], [-3.58, 0.41, 22.15], [-7.817, 0.272, 21.926], [-11.966, 0.389, 21.97]]}, "structure_relaxed_in_r2scan": {"lattice_angstrom": [[0.0, 5.448, 0.0], [-12.582, 0.0, 0.0], [-4.983, -1.43, 38.304]], "species": ["Te", "Te", "Te", "Te", "Pd", "Pd", "Pd", "Te", "Te", "Te", "N", "N", "N", "N", "N", "N", "N", "N", "Ga", "Ga", "Ga", "Ga", "Ga", "Ga", "Ga", "Ga", "N", "N", "N", "N", "N", "N", "N", "N", "Al", "Al", "Al", "Al", "Al", "Al", "Al", "Al", "N", "N", "N", "N", "N", "N", "N", "N", "Ga", "Ga", "Ga", "Ga", "Ga", "Ga", "Ga", "Ga", "N", "N", "N", "N", "N", "N", "N", "N", "Al", "Al", "Al", "Al", "Al", "Al", "Al", "Al", "N", "N", "N", "N", "N", "N", "N", "N", "Ga", "Ga", "Ga", "Ga", "Ga", "Ga", "Ga", "Ga", "N", "N", "N", "N", "N", "N", "N", "N", "Al", "Al", "Al", "Al", "Al", "Al", "Al", "Al", "N", "N", "N", "N", "N", "N", "N", "N", "Ga", "Ga", "Ga", "Ga", "Ga", "Ga", "Ga", "Ga", "N", "N", "N", "N", "N", "N", "N", "N", "Al", "Al", "Al", "Al", "Al", "Al", "Al", "Al", "N", "N", "N", "N", "N", "N", "N", "N", "Ga", "Ga", "Ga", "Ga", "Ga", "Ga", "Ga", "Ga", "Te", "Pd", "Te", "Te", "Te", "Te", "Te", "Pd", "Pd", "Pd", "Te", "Te", "Te", "Te", "Te", "Te", "Pd", "Pd", "Pd", "Te", "Te", "Te", "Te", "Te", "Te", "Pd", "Pd", "Pd"], "cartesian_positions_angstrom": [[-4.8, 3.088, -15.156], [-0.807, 3.056, -15.084], [-8.892, 3.31, -15.103], [-3.094, 0.674, -12.675], [-4.716, 2.79, -12.578], [-1.411, 2.728, -12.528], [-8.261, 3.115, -12.563], [-6.337, 4.925, -12.626], [0.036, 4.959, -12.602], [-10.732, 2.54, -12.503], [-4.708, 2.747, -10.46], [-1.568, 2.726, -10.422], [-6.304, 5.41, -10.549], [-7.9, 2.741, -10.475], [-12.561, 5.386, -10.528], [-10.988, 2.689, -10.426], [-3.131, 0.088, -10.58], [-9.448, 0.003, -10.404], [-6.313, 1.845, -9.967], [-3.157, 1.872, -9.811], [-4.706, 4.555, -9.896], [-1.595, 4.536, -9.87], [-0.011, 1.798, -9.862], [-7.922, 4.534, -9.85], [-9.378, 1.755, -9.8], [-10.932, 4.54, -9.808], [-6.291, 1.808, -7.937], [0.003, 1.796, -7.894], [-3.146, 1.818, -7.861], [-4.704, 4.561, -7.919], [-1.584, 4.555, -7.903], [-7.845, 4.538, -7.858], [-11.029, 4.521, -7.849], [-9.435, 1.823, -7.828], [-3.15, 0.008, -7.306], [-4.735, 2.73, -7.347], [-9.429, -0.006, -7.32], [-1.57, 2.726, -7.326], [-6.289, 0.011, -7.332], [-7.851, 2.723, -7.321], [-11.006, 2.71, -7.295], [-0.004, 5.44, -7.302], [-9.436, -0.007, -5.413], [-11.015, 2.718, -5.402], [-6.282, 5.453, -5.426], [-7.854, 2.721, -5.415], [-3.145, 5.449, -5.414], [-4.721, 2.731, -5.438], [-0.006, -0.001, -5.411], [-1.57, 2.728, -5.427], [-11.007, 4.538, -4.762], [-12.585, 1.815, -4.758], [-7.858, 4.539, -4.771], [-9.43, 1.811, -4.768], [-4.721, 4.54, -4.765], [-6.287, 1.817, -4.765], [-1.575, 4.539, -4.759], [-3.15, 1.823, -4.773], [-11.009, 4.54, -2.798], [-12.582, 1.816, -2.798], [-7.864, 4.54, -2.798], [-9.436, 1.816, -2.798], [-4.718, 4.54, -2.798], [-6.291, 1.816, -2.798], [-1.573, 4.54, -2.798], [-3.145, 1.816, -2.798], [-9.436, 0.0, -2.226], [-11.009, 2.724, -2.226], [-6.291, 5.448, -2.226], [-7.864, 2.724, -2.226], [-3.145, 5.448, -2.226], [-4.718, 2.724, -2.226], [0.0, 0.0, -2.226], [-1.573, 2.724, -2.226], [-9.436, 0.0, -0.334], [-11.009, 2.724, -0.334], [-6.291, 5.448, -0.334], [-7.864, 2.724, -0.334], [-3.145, 5.448, -0.334], [-4.718, 2.724, -0.334], [0.0, 0.0, -0.334], [-1.573, 2.724, -0.334], [-11.009, 4.54, 0.334], [-12.582, 1.816, 0.334], [-7.864, 4.54, 0.334], [-9.436, 1.816, 0.334], [-4.718, 4.54, 0.334], [-6.291, 1.816, 0.334], [-1.573, 4.54, 0.334], [-3.145, 1.816, 0.334], [-11.009, 4.54, 2.3], [-12.582, 1.816, 2.3], [-7.864, 4.54, 2.3], [-9.436, 1.816, 2.3], [-4.718, 4.54, 2.3], [-6.291, 1.816, 2.3], [-1.573, 4.54, 2.3], [-3.145, 1.816, 2.3], [-9.436, 0.0, 2.872], [-11.009, 2.724, 2.872], [-6.291, 5.448, 2.872], [-7.864, 2.724, 2.872], [-3.145, 5.448, 2.872], [-4.718, 2.724, 2.872], [0.0, 0.0, 2.872], [-1.573, 2.724, 2.872], [-9.446, -0.004, 4.765], [-11.019, 2.72, 4.77], [-6.289, 5.441, 4.764], [-7.87, 2.72, 4.766], [-3.146, 5.443, 4.777], [-4.716, 2.722, 4.773], [-0.004, -0.002, 4.774], [-1.572, 2.719, 4.776], [-11.016, 4.533, 5.431], [-12.584, 1.809, 5.444], [-7.87, 4.542, 5.41], [-9.447, 1.811, 5.42], [-4.721, 4.538, 5.428], [-6.295, 1.81, 5.406], [-1.571, 4.533, 5.433], [-3.143, 1.812, 5.429], [-7.872, 4.546, 7.365], [-6.301, 1.804, 7.362], [-3.15, 1.808, 7.404], [-11.018, 4.524, 7.398], [-9.446, 1.807, 7.379], [-12.586, 1.802, 7.424], [-4.727, 4.535, 7.411], [-1.575, 4.526, 7.405], [-7.87, 2.73, 7.918], [-3.138, -0.009, 7.957], [-6.318, 0.003, 7.951], [-9.445, 5.438, 7.955], [-4.742, 2.7, 7.938], [-11.004, 2.713, 7.981], [-12.583, -0.023, 7.99], [-1.578, 2.715, 7.991], [-7.857, 2.748, 9.776], [-9.447, -0.013, 9.84], [-6.312, 0.005, 9.873], [-4.769, 2.693, 9.843], [-10.984, 2.704, 9.893], [-1.581, 2.704, 9.899], [-12.587, -0.044, 9.896], [-3.146, -0.022, 9.874], [-4.744, 4.519, 10.329], [-1.582, 4.518, 10.616], [-9.382, 1.795, 10.496], [-6.353, 1.812, 10.58], [-12.561, 1.781, 10.529], [-10.989, 4.53, 10.579], [-7.893, 4.516, 10.592], [-3.17, 1.799, 10.553], [-7.96, 1.683, 12.802], [-7.95, 4.409, 13.053], [-12.62, 1.918, 13.15], [-3.893, 2.172, 12.987], [-10.585, 4.344, 13.207], [-1.667, 4.825, 13.296], [-5.659, 4.502, 14.305], [-11.87, 0.401, 15.19], [-3.593, 0.58, 15.166], [-7.608, 0.572, 15.352], [-9.804, 1.774, 16.29], [-1.412, 1.691, 16.341], [-5.581, 2.037, 16.421], [-11.917, 4.475, 17.567], [-3.554, 4.594, 17.53], [-7.722, 4.538, 17.608], [-1.431, 0.477, 18.682], [-5.618, 0.532, 18.696], [-9.85, 0.491, 18.648], [-11.923, 1.949, 19.64], [-3.513, 1.892, 19.73], [-7.747, 1.942, 19.63], [-1.461, 4.671, 21.059], [-5.562, 4.6, 21.053], [-9.882, 4.565, 20.971], [-3.529, 0.547, 22.173], [-7.757, 0.39, 21.971], [-11.912, 0.477, 22.056]]}}, {"contact_face": "(10-10)", "contact_strains_percent": [4.1, 3.0], "area_angstrom2": 68.5, "formula": "Al32Ga40N72Pd12Te25", "electron_barrier_eV": 0.8, "hole_barrier_eV": 3.38, "interface_energy_J_per_m2": 1.74, "rough_electron_barrier_at_the_opposite_face_eV": 2.3, "k_mesh": [6, 2, 1], "largest_force_eV_per_angstrom": 0.045, "relaxation_settled": true, "thickest_mixed_layer_angstrom": 0.0, "contact_atoms": 37, "contact_atoms_over_3.6_angstrom_from_the_semiconductors": 25, "structure_from_the_learned_potential": {"lattice_angstrom": [[0.0, 5.448, 0.0], [-12.582, 0.0, 0.0], [2.09, -2.791, 38.274]], "species": ["Te", "Te", "Te", "Te", "Pd", "Pd", "Te", "Te", "Pd", "Te", "N", "N", "N", "N", "N", "N", "N", "Ga", "Ga", "Ga", "N", "Ga", "Ga", "Ga", "Ga", "Ga", "N", "Al", "N", "N", "N", "N", "N", "N", "N", "Al", "Al", "Al", "Al", "Al", "Al", "Al", "N", "N", "N", "N", "N", "N", "N", "N", "Ga", "Ga", "Ga", "Ga", "Ga", "Ga", "Ga", "Ga", "N", "N", "N", "N", "N", "N", "N", "N", "Al", "Al", "Al", "Al", "Al", "Al", "Al", "Al", "N", "N", "N", "N", "N", "N", "N", "N", "Ga", "Ga", "Ga", "Ga", "Ga", "Ga", "Ga", "Ga", "N", "N", "N", "N", "N", "N", "N", "N", "Al", "Al", "Al", "Al", "Al", "Al", "Al", "Al", "N", "N", "N", "N", "N", "N", "N", "N", "Ga", "Ga", "Ga", "Ga", "Ga", "Ga", "Ga", "Ga", "N", "N", "N", "N", "N", "N", "N", "N", "Al", "Al", "Al", "Al", "Al", "Al", "Al", "Al", "N", "N", "Ga", "N", "N", "N", "N", "N", "N", "Ga", "Ga", "Ga", "Ga", "Ga", "Ga", "Ga", "Te", "Te", "Te", "Te", "Te", "Te", "Pd", "Pd", "Pd", "Te", "Te", "Te", "Te", "Te", "Te", "Pd", "Pd", "Pd", "Te", "Te", "Te", "Te", "Te", "Te", "Pd", "Pd", "Pd"], "cartesian_positions_angstrom": [[-11.683, 5.48, -15.162], [-3.06, 5.529, -15.265], [-7.127, 5.451, -15.167], [-1.33, 2.372, -12.609], [-3.004, 0.281, -12.697], [-12.354, 5.606, -12.595], [-4.854, 2.214, -12.686], [-7.815, 3.148, -12.6], [-6.499, 5.484, -12.61], [-9.751, 0.053, -12.461], [-4.727, 2.667, -10.596], [-3.132, 5.434, -10.556], [-12.569, 5.458, -10.491], [-7.868, 2.778, -10.528], [-6.311, 5.447, -10.489], [-11.006, 2.74, -10.434], [-9.464, 0.016, -10.399], [-12.502, 1.803, -9.834], [-4.708, 4.546, -9.966], [-1.56, 4.552, -9.932], [-1.548, 2.683, -10.544], [-3.129, 1.764, -9.873], [-6.301, 1.791, -9.852], [-9.496, 1.881, -9.829], [-11.07, 4.486, -9.804], [-7.852, 4.587, -9.788], [-4.719, 4.525, -7.963], [-1.572, 2.722, -7.324], [-6.292, 1.823, -7.911], [-3.15, 1.816, -7.928], [-1.574, 4.521, -7.938], [-9.411, 1.817, -7.871], [-7.868, 4.54, -7.865], [-12.594, 1.81, -7.867], [-11.011, 4.554, -7.843], [-11.013, 2.726, -7.313], [-3.144, 5.431, -7.358], [-6.274, 5.442, -7.327], [-0.014, -0.003, -7.311], [-4.713, 2.731, -7.333], [-9.446, 0.007, -7.288], [-7.862, 2.722, -7.289], [-9.434, 0.002, -5.407], [-11.01, 2.72, -5.419], [-6.282, 5.45, -5.438], [-7.857, 2.726, -5.412], [-3.15, 5.447, -5.458], [-4.717, 2.725, -5.443], [-0.012, -0.003, -5.419], [-1.582, 2.726, -5.432], [-11.016, 4.539, -4.759], [-12.587, 1.815, -4.762], [-7.859, 4.546, -4.755], [-9.439, 1.819, -4.751], [-4.713, 4.54, -4.764], [-6.284, 1.816, -4.758], [-1.581, 4.54, -4.761], [-3.146, 1.811, -4.767], [-11.009, 4.54, -2.798], [-12.582, 1.816, -2.798], [-7.864, 4.54, -2.798], [-9.436, 1.816, -2.798], [-4.718, 4.54, -2.798], [-6.291, 1.816, -2.798], [-1.573, 4.54, -2.798], [-3.145, 1.816, -2.798], [-9.436, 0.0, -2.226], [-11.009, 2.724, -2.226], [-6.291, 5.448, -2.226], [-7.864, 2.724, -2.226], [-3.145, 5.448, -2.226], [-4.718, 2.724, -2.226], [0.0, 0.0, -2.226], [-1.573, 2.724, -2.226], [-9.436, 0.0, -0.334], [-11.009, 2.724, -0.334], [-6.291, 5.448, -0.334], [-7.864, 2.724, -0.334], [-3.145, 5.448, -0.334], [-4.718, 2.724, -0.334], [0.0, 0.0, -0.334], [-1.573, 2.724, -0.334], [-11.009, 4.54, 0.334], [-12.582, 1.816, 0.334], [-7.864, 4.54, 0.334], [-9.436, 1.816, 0.334], [-4.718, 4.54, 0.334], [-6.291, 1.816, 0.334], [-1.573, 4.54, 0.334], [-3.145, 1.816, 0.334], [-11.009, 4.54, 2.3], [-12.582, 1.816, 2.3], [-7.864, 4.54, 2.3], [-9.436, 1.816, 2.3], [-4.718, 4.54, 2.3], [-6.291, 1.816, 2.3], [-1.573, 4.54, 2.3], [-3.145, 1.816, 2.3], [-9.436, 0.0, 2.872], [-11.009, 2.724, 2.872], [-6.291, 5.448, 2.872], [-7.864, 2.724, 2.872], [-3.145, 5.448, 2.872], [-4.718, 2.724, 2.872], [0.0, 0.0, 2.872], [-1.573, 2.724, 2.872], [-9.437, -0.007, 4.767], [-11.016, 2.721, 4.785], [-6.284, 5.447, 4.773], [-7.859, 2.722, 4.784], [-3.147, 5.455, 4.787], [-4.711, 2.731, 4.781], [-0.01, -0.002, 4.773], [-1.583, 2.731, 4.78], [-11.017, 4.549, 5.401], [-12.602, 1.812, 5.409], [-7.857, 4.548, 5.402], [-9.436, 1.804, 5.392], [-4.714, 4.543, 5.434], [-6.272, 1.812, 5.41], [-1.578, 4.543, 5.434], [-3.146, 1.82, 5.441], [-7.857, 4.548, 7.388], [-11.014, 4.549, 7.386], [-0.024, 1.81, 7.393], [-6.267, 1.81, 7.396], [-4.719, 4.548, 7.43], [-1.571, 4.549, 7.429], [-3.145, 1.826, 7.445], [-9.435, 1.784, 7.391], [-11.025, 2.722, 7.84], [-7.847, 2.722, 7.844], [-9.435, 5.408, 7.931], [-6.291, 0.005, 7.967], [0.0, 0.005, 7.965], [-4.719, 2.739, 7.974], [-1.571, 2.74, 7.973], [-3.145, 0.005, 7.98], [-11.002, 2.716, 9.715], [-7.874, 2.716, 9.722], [-9.44, 1.809, 10.182], [-6.32, 0.015, 9.914], [-9.436, 5.392, 9.948], [-12.555, 0.016, 9.912], [-4.739, 2.763, 9.917], [-1.554, 2.764, 9.916], [-3.146, 0.013, 9.906], [-6.328, 1.847, 10.498], [-12.546, 1.848, 10.495], [-3.146, 1.849, 10.503], [-11.028, 4.47, 10.554], [-7.847, 4.47, 10.561], [-4.726, 4.585, 10.592], [-1.567, 4.585, 10.593], [-11.497, 2.99, 12.753], [-7.358, 2.997, 12.765], [-3.143, 1.802, 13.136], [-5.075, 5.103, 13.243], [-1.213, 5.103, 13.248], [-9.421, 0.112, 14.401], [-3.143, 3.957, 14.877], [-7.444, 4.021, 15.335], [-11.409, 4.012, 15.307], [-1.062, 2.815, 16.218], [-9.435, 2.244, 16.368], [-5.216, 2.827, 16.253], [-11.459, 5.392, 17.559], [-7.374, 5.404, 17.583], [-3.149, 5.483, 17.536], [-9.413, 4.064, 18.736], [-5.192, 4.02, 18.661], [-1.095, 4.021, 18.606], [-11.541, 2.676, 19.6], [-7.315, 2.721, 19.736], [-3.136, 2.371, 19.544], [-9.34, 5.494, 21.253], [-5.214, 5.318, 21.051], [-1.061, 5.408, 20.945], [-7.301, 3.966, 22.186], [-3.072, 4.009, 21.981], [-11.515, 4.085, 21.951]]}, "structure_relaxed_in_r2scan": {"lattice_angstrom": [[0.0, 5.448, 0.0], [-12.582, 0.0, 0.0], [2.159, -2.676, 38.29]], "species": ["Te", "Te", "Te", "Te", "Pd", "Pd", "Te", "Te", "Pd", "Te", "N", "N", "N", "N", "N", "N", "N", "Ga", "Ga", "Ga", "N", "Ga", "Ga", "Ga", "Ga", "Ga", "N", "Al", "N", "N", "N", "N", "N", "N", "N", "Al", "Al", "Al", "Al", "Al", "Al", "Al", "N", "N", "N", "N", "N", "N", "N", "N", "Ga", "Ga", "Ga", "Ga", "Ga", "Ga", "Ga", "Ga", "N", "N", "N", "N", "N", "N", "N", "N", "Al", "Al", "Al", "Al", "Al", "Al", "Al", "Al", "N", "N", "N", "N", "N", "N", "N", "N", "Ga", "Ga", "Ga", "Ga", "Ga", "Ga", "Ga", "Ga", "N", "N", "N", "N", "N", "N", "N", "N", "Al", "Al", "Al", "Al", "Al", "Al", "Al", "Al", "N", "N", "N", "N", "N", "N", "N", "N", "Ga", "Ga", "Ga", "Ga", "Ga", "Ga", "Ga", "Ga", "N", "N", "N", "N", "N", "N", "N", "N", "Al", "Al", "Al", "Al", "Al", "Al", "Al", "Al", "N", "N", "Ga", "N", "N", "N", "N", "N", "N", "Ga", "Ga", "Ga", "Ga", "Ga", "Ga", "Ga", "Te", "Te", "Te", "Te", "Te", "Te", "Pd", "Pd", "Pd", "Te", "Te", "Te", "Te", "Te", "Te", "Pd", "Pd", "Pd", "Te", "Te", "Te", "Te", "Te", "Te", "Pd", "Pd", "Pd"], "cartesian_positions_angstrom": [[-11.722, 5.403, -15.115], [-3.077, 5.443, -15.198], [-7.138, 5.354, -15.107], [-1.358, 2.531, -12.589], [-2.903, 0.258, -12.631], [-12.38, 5.631, -12.569], [-4.845, 2.119, -12.709], [-7.818, 3.124, -12.594], [-6.536, 5.472, -12.54], [-9.77, 0.122, -12.506], [-4.726, 2.651, -10.608], [-3.12, 5.431, -10.507], [-12.57, 5.465, -10.446], [-7.865, 2.775, -10.513], [-6.316, 5.442, -10.438], [-11.005, 2.747, -10.39], [-9.472, 0.027, -10.419], [-12.507, 1.809, -9.831], [-4.706, 4.532, -9.981], [-1.55, 4.562, -9.895], [-1.548, 2.705, -10.504], [-3.131, 1.771, -9.873], [-6.297, 1.797, -9.848], [-9.491, 1.874, -9.831], [-11.061, 4.503, -9.809], [-7.875, 4.585, -9.795], [-4.717, 4.523, -7.952], [-1.572, 2.725, -7.315], [-6.291, 1.828, -7.895], [-3.149, 1.819, -7.912], [-1.571, 4.527, -7.899], [-9.408, 1.818, -7.855], [-7.873, 4.54, -7.855], [-12.596, 1.815, -7.844], [-11.008, 4.561, -7.825], [-11.011, 2.731, -7.326], [-3.145, 5.433, -7.358], [-6.276, 5.442, -7.341], [-0.009, 0.002, -7.306], [-4.711, 2.733, -7.333], [-9.445, 0.01, -7.286], [-7.862, 2.725, -7.29], [-9.431, 0.003, -5.395], [-11.006, 2.721, -5.415], [-6.282, 5.45, -5.437], [-7.855, 2.727, -5.403], [-3.151, 5.449, -5.445], [-4.717, 2.726, -5.433], [-0.009, -0.002, -5.404], [-1.582, 2.725, -5.415], [-11.013, 4.538, -4.766], [-12.583, 1.817, -4.768], [-7.856, 4.546, -4.761], [-9.437, 1.821, -4.758], [-4.714, 4.541, -4.77], [-6.283, 1.814, -4.765], [-1.581, 4.541, -4.766], [-3.147, 1.812, -4.77], [-11.009, 4.54, -2.798], [-12.582, 1.816, -2.798], [-7.864, 4.54, -2.798], [-9.436, 1.816, -2.798], [-4.718, 4.54, -2.798], [-6.291, 1.816, -2.798], [-1.573, 4.54, -2.798], [-3.145, 1.816, -2.798], [-9.436, 0.0, -2.226], [-11.009, 2.724, -2.226], [-6.291, 5.448, -2.226], [-7.864, 2.724, -2.226], [-3.145, 5.448, -2.226], [-4.718, 2.724, -2.226], [0.0, 0.0, -2.226], [-1.573, 2.724, -2.226], [-9.436, 0.0, -0.334], [-11.009, 2.724, -0.334], [-6.291, 5.448, -0.334], [-7.864, 2.724, -0.334], [-3.145, 5.448, -0.334], [-4.718, 2.724, -0.334], [0.0, 0.0, -0.334], [-1.573, 2.724, -0.334], [-11.009, 4.54, 0.334], [-12.582, 1.816, 0.334], [-7.864, 4.54, 0.334], [-9.436, 1.816, 0.334], [-4.718, 4.54, 0.334], [-6.291, 1.816, 0.334], [-1.573, 4.54, 0.334], [-3.145, 1.816, 0.334], [-11.009, 4.54, 2.3], [-12.582, 1.816, 2.3], [-7.864, 4.54, 2.3], [-9.436, 1.816, 2.3], [-4.718, 4.54, 2.3], [-6.291, 1.816, 2.3], [-1.573, 4.54, 2.3], [-3.145, 1.816, 2.3], [-9.436, 0.0, 2.872], [-11.009, 2.724, 2.872], [-6.291, 5.448, 2.872], [-7.864, 2.724, 2.872], [-3.145, 5.448, 2.872], [-4.718, 2.724, 2.872], [0.0, 0.0, 2.872], [-1.573, 2.724, 2.872], [-9.434, -0.009, 4.754], [-11.017, 2.724, 4.775], [-6.287, 5.449, 4.772], [-7.857, 2.726, 4.773], [-3.149, 5.455, 4.783], [-4.714, 2.731, 4.778], [-0.01, -0.002, 4.764], [-1.587, 2.732, 4.773], [-11.012, 4.554, 5.409], [-12.604, 1.812, 5.412], [-7.862, 4.548, 5.423], [-9.434, 1.802, 5.394], [-4.719, 4.545, 5.445], [-6.28, 1.815, 5.428], [-1.579, 4.544, 5.44], [-3.15, 1.821, 5.451], [-7.868, 4.55, 7.394], [-11.011, 4.56, 7.372], [-0.03, 1.81, 7.371], [-6.282, 1.816, 7.398], [-4.723, 4.552, 7.425], [-1.574, 4.55, 7.418], [-3.15, 1.829, 7.437], [-9.437, 1.785, 7.345], [-11.014, 2.719, 7.834], [-7.88, 2.716, 7.892], [-9.44, 5.436, 7.982], [-6.301, 0.007, 7.993], [0.002, 0.007, 7.98], [-4.728, 2.74, 7.996], [-1.57, 2.74, 7.991], [-3.146, 0.006, 8.001], [-11.006, 2.714, 9.66], [-7.918, 2.699, 9.747], [-9.49, 1.835, 10.422], [-6.316, 0.013, 9.916], [-9.437, 5.415, 9.964], [-12.56, 0.013, 9.907], [-4.741, 2.759, 9.915], [-1.553, 2.761, 9.914], [-3.137, 0.013, 9.91], [-6.349, 1.852, 10.528], [-12.524, 1.856, 10.503], [-3.146, 1.848, 10.534], [-11.025, 4.45, 10.538], [-7.851, 4.462, 10.581], [-4.721, 4.582, 10.617], [-1.556, 4.579, 10.631], [-11.256, 2.829, 12.684], [-7.321, 2.971, 12.786], [-3.071, 1.742, 13.159], [-5.04, 5.029, 13.264], [-1.183, 5.035, 13.308], [-9.365, 0.054, 14.441], [-3.136, 3.867, 14.828], [-7.385, 3.987, 15.356], [-11.388, 3.949, 15.238], [-1.053, 2.846, 16.252], [-9.416, 2.234, 16.386], [-5.166, 2.83, 16.31], [-11.411, 5.349, 17.544], [-7.352, 5.366, 17.634], [-3.13, 5.574, 17.707], [-9.388, 3.986, 18.746], [-5.173, 4.012, 18.705], [-1.051, 4.037, 18.64], [-11.525, 2.599, 19.579], [-7.292, 2.614, 19.718], [-3.1, 2.401, 19.57], [-9.284, 5.369, 21.232], [-5.19, 5.249, 21.088], [-1.011, 5.394, 20.975], [-7.256, 3.885, 22.197], [-3.015, 4.06, 22.093], [-11.485, 4.046, 21.941]]}}], "notes_on_the_results": {"notes": ["the search could add or remove atoms at the chemical potentials given, as if from a reservoir, and the interface energy includes what that gained; had the two crystals been their only source, with pure elements left over or the alloy's proportions shifted, the same cells would give 1.68 J/m², or less if those elements reacted in turn"]}, "run_times": ["structure search with the learned potential PET-MAD, 4 runs (148 to 182 atoms): 675 to 1,107 s each on 16 vCPUs (AMD EPYC).", "r²SCAN relaxation in our DFT code, 4 runs (148 to 182 atoms): 332 to 1,451 s each on 16 vCPUs (AMD EPYC, Intel Xeon).", "r²SCAN single point in our DFT code (148 atoms): 877 s on 16 vCPUs (Intel Xeon).", "r²SCAN single point in our DFT code, 3 runs (157 to 182 atoms): 222 to 721 s each on 16 vCPUs (AMD EPYC, Intel Xeon)."]}